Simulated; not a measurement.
{"property": "XPS core-level shifts at a defect", "host": "β-Si₃N₄", "formula": "Si3N4", "space_group": "P6_3/m", "defect": "S on a site of N", "symbol": "S_N(-3)", "charge": -3, "series": ["Core-level shifts of S in β-Si₃N₄", "Core-level shifts of the host's atoms around a guest on a site of N in β-Si₃N₄"], "method": "Every value is calculated by DFT, and not measured, in the plane-wave PAW program VASP 6.6.1. The cell has 168 sites, on a lattice from r²SCAN in our DFT code, with one mean-value k-point, a cutoff of 410 eV and the PAW files N, S_GW and Si_GW. The start is the lowest state of this charge in an earlier search of many sites, shapes and spins, in r²SCAN and HSE06. Its relaxation is in the meta-GGA r²SCAN, as a closed shell. That state's bonds, charges and core levels are used to choose at most three atoms, within 5.5 Å of the defect. On that structure, r²SCAN, the screened hybrid HSE06 and the GGA PBEsol give each one's binding energy as the difference of two total energies (ΔSCF), without and with a whole core hole. Its electron leaves the cell, the valence electrons relax, and the atoms and the other core electrons are held. The hole has no spin, and there is no spin–orbit coupling. Such an energy holds a constant of the PAW file, so only its shift is given, from a reference in the same supercell. Our own code aligns each cell with the perfect one by its far atoms' core levels, and takes out the potential of a charged defect's images, as Kumagai and Oba's point charges (Phys. Rev. B 89, 195205) in the crystal's calculated static permittivity. Bader charges are from critic2, with the smooth valence density summed in the whole density's basins, so they can differ from all-electron ones. The warm-ups start from neutral atoms' density, which in a charged cell draws a harmless warning from VASP's mixer (BRMIX).", "definitions": "A positive shift is to a higher binding energy. It's that between two peaks of one sample, with one Fermi level, in the limit of few defects. A defect that moves the Fermi level also moves all the peaks together, which isn't counted. A charged defect's own potential is counted, with no screening by free carriers or by a nearby defect of the other sign. The initial-state part is from the Kohn–Sham core level in the ground state, and the screening part is the rest, which is negative where the electrons screen the hole better than at the reference. The final state is the one that an SCF with a closed shell reached, and there are no satellites, widths or intensities. Few atoms lie beside a dilute defect, so a shift doesn't show that its peak could be seen. A small v is a vacancy.", "lab_check": "This method missed its lab check, whose mark was a mean miss of 25%. On 36 shifts of a host's atom with one or two known bonds changed, r²SCAN's mean miss was 0.63 eV, or 56% of the measured shifts' mean size (59% in HSE06 and 52% in PBEsol). Of the 34 that were measured at 0.3 eV or more, it gave 33 the right sign and 1 almost no shift, but it gave the smaller shift of Si–H in silicon the wrong sign. All are lines of O, C, Si, Ge or As, so no metal's line was checked, and none was measured at a lone defect in a bulk crystal. They are of the same bond at a surface, at an interface or in a film, where its strain, screening and charge differ. Our shift was too large in 13 of the 14 where our defect was charged (mostly O–H), and too small in 15 of the 22 where it was neutral. On 6 shifts between two forms of a guest, mostly in heavily doped or implanted samples, r²SCAN's mean miss was 2.55 eV (89%), with every sign right. Most of that miss is from two shifts in SiO₂ between forms of opposite charge, which it made about 2.5 times too large.", "known_error": "In our tests in r²SCAN, a cell about twice as large moved 35 shifts at 16 charged defects by a mean 0.02 eV (1.5% of their mean size) and at most 0.08, and 12 shifts at 6 neutral ones by a mean 0.04 eV (6%) and at most 0.15, at a deep defect in silicon. A cutoff of 600 eV with harder PAW files for the light elements moved 20 shifts by a mean 0.01 eV (0.7%). Like atoms' core levels in the perfect cells differ by up to 0.04 eV, and mostly by under 0.01, so a shift of under 0.1 eV means little. Searching 47 defects again, with three times the random moves, found a state that was over 0.1 eV lower at 5 of their 154 stable charges (3%), all in oxides.", "notes": ["In our tests on a few gas molecules, the frozen core of this PAW file for S made S 2p shifts about 6% larger than all-electron ΔSCF's in PySCF.", "In our tests on a few gas molecules, the frozen core of this PAW file for Si made Si 2p shifts about 10% larger than all-electron ΔSCF's in PySCF with bonds to F or Cl, and about 20% with bonds to O."], "lines": [{"line": "S 2p", "atom": "S1", "which": "the defect's own S", "neighbours_in_r²SCAN": "2 Si at 2.20 to 2.27 Å and 4 N at 2.64 to 2.81 Å", "Bader_charge_in_r²SCAN_e": -1.39, "against": "the line of S_N(+1) in the same crystal", "shift_eV": {"r²SCAN": -4.93, "HSE06": -4.97, "PBEsol": -4.65}, "agreement_between_methods": "The three methods agree on the sign. They span 0.32 eV, or 7% of their mean size.", "parts_in_r²SCAN_eV": {"initial_state": -4.4, "screening": -0.53}, "alignment_and_images_included_in_r²SCAN_eV": -1.69, "reference_sites_in_r²SCAN": [{"neighbours": "3 Si at 2.10 Å", "Bader_charge_e": -1.56}]}, {"line": "Si 2p", "atom": "Si2", "which": "the Si whose bonds the defect changes most, or one of several such, which is on or near a site of its own, 1.2 Å from the nearest part of the defect", "neighbours_in_r²SCAN": "3 N at 1.98 to 1.99 Å, 1 S at 2.20 Å and 2 Si at 2.45 Å", "Bader_charge_in_r²SCAN_e": 2.38, "against": "the line of Si in the perfect crystal", "shift_eV": {"r²SCAN": -2.68, "HSE06": -2.56, "PBEsol": -2.53}, "agreement_between_methods": "The three methods agree on the sign. They span 0.15 eV, or 6% of their mean size.", "parts_in_r²SCAN_eV": {"initial_state": -1.86, "screening": -0.82}, "alignment_and_images_included_in_r²SCAN_eV": -1.17, "reference_sites_in_r²SCAN": [{"neighbours": "4 N at 1.73 to 1.74 Å", "Bader_charge_e": 3.08}]}, {"line": "N 1s", "atom": "N13", "which": "of the N at and around the defect, the one with the largest initial-state shift, which is on or near a site of its own, 2.9 Å from the nearest part of the defect", "neighbours_in_r²SCAN": "3 Si at 1.70 to 1.98 Å", "Bader_charge_in_r²SCAN_e": -2.27, "against": "the line of N on the same kind of site in the perfect crystal", "shift_eV": {"r²SCAN": -2.54, "HSE06": -2.54, "PBEsol": -2.43}, "shift_from_the_mean_line_of_all_its_sites_eV": {"r²SCAN": -2.44, "HSE06": -2.44, "PBEsol": -2.33}, "agreement_between_methods": "The three methods agree on the sign. They span 0.11 eV, or 4% of their mean size.", "parts_in_r²SCAN_eV": {"initial_state": -2.19, "screening": -0.35}, "alignment_and_images_included_in_r²SCAN_eV": -1.14, "reference_sites_in_r²SCAN": [{"is_this_atom's": true, "share": 0.75, "neighbours": "3 Si at 1.73 to 1.74 Å", "Bader_charge_e": -2.31, "shift_from_the_mean_eV": 0.1}, {"share": 0.25, "neighbours": "3 Si at 1.73 Å", "Bader_charge_e": -2.31, "shift_from_the_mean_eV": -0.3}]}], "structure_in_r²SCAN": {"shape": "One S lies between the sites, with 2 Si at 2.20 to 2.27 Å and 4 N at 2.64 to 2.81 Å. A 3-fold site of N is empty, 2.22 Å from the S. Of the host's other atoms, these have drawn together: Si–Si from 3.05 to 2.45 Å and Si–Si from 3.05 to 2.45 Å. The empty site of N is of kind 1 of 2, which has 3 Si at 1.73 to 1.74 Å in the perfect crystal.", "largest_force_eV_per_Å": 0.02, "triplet_above_the_closed_shell_at_this_structure_and_k_point_eV": 2.03, "nearest_and_most_shifted_atoms": {"columns": "atom, x, y and z (Å from the defect's middle), Bader charge (e), and initial-state shift (eV; N 1s, S 2p and Si 2p) from its own site in the perfect crystal, or for one of the defect's own atoms from its reference", "rows": ["S1 0.525 -0.980 0.002 -1.39 -4.40", "Si2 -1.350 0.175 0.003 +2.38 -1.86", "Si3 0.117 1.412 -1.520 +1.87 -2.37", "Si4 0.117 1.411 1.523 +1.86 -2.37", "Si5 2.438 0.248 0.001 +3.02 -1.35", "N6 -3.154 1.024 0.005 -2.26 -1.69", "N7 3.124 -1.428 0.001 -2.29 -1.49", "N8 -0.983 -3.308 -0.002 -2.30 -1.44", "N9 1.871 0.957 1.533 -2.29 -1.81", "N10 1.871 0.958 -1.530 -2.29 -1.81", "N11 0.434 3.180 1.480 -2.31 -1.34", "N12 0.434 3.181 -1.484 -2.31 -1.35", "N13 -1.958 -0.990 -1.481 -2.27 -2.19", "N14 -1.960 -0.988 1.484 -2.27 -2.19", "Si15 0.687 -3.829 -0.001 +3.07 -1.06", "N16 1.564 -3.438 1.458 -2.32 -1.22", "N17 -0.545 0.964 -3.072 -2.34 -1.81"]}, "references": {"S_N(+1)": "One S lies on a 3-fold site of N, with 3 Si at 2.10 Å. The site of N that holds S is of kind 2 of 2, which has 3 Si at 1.73 Å in the perfect crystal."}, "primitive_cell_Å": ["0.0000 0.0000 -2.9061", "3.8027 -6.5865 0.0000", "-7.6055 0.0000 0.0000"], "supercell_matrix": [[0, 2, 1], [0, 1, -1], [-4, -1, 0]], "nearest_image_Å": 13.2}, "run_times": ["r²SCAN relaxation in VASP, with core levels and a triplet's single point, 2 runs (168 atoms): 469 to 630 s each on 16 vCPUs (Intel Xeon).", "r²SCAN relaxation of the perfect cell in VASP, with core levels and Bader charges (168 atoms): 447 s on 16 vCPUs (AMD EPYC).", "r²SCAN single point in VASP, and its Bader charges in critic2, 3 runs (168 atoms): 265 to 342 s each on 16 vCPUs (AMD EPYC).", "r²SCAN single points without a core hole and with each, in VASP, from a semilocal warm-up, 4 runs (168 atoms): 307 to 1,138 s each on 16 vCPUs (AMD EPYC, Intel Xeon).", "HSE06 single point without a core hole, in VASP, from a semilocal warm-up, 3 runs (168 atoms): 684 to 1,109 s each on 16 vCPUs (AMD EPYC, Intel Xeon).", "HSE06 single point with a core hole, in VASP, from a semilocal warm-up, 7 runs (168 atoms): 720 to 1,204 s each on 16 vCPUs (AMD EPYC, Intel Xeon).", "PBEsol single points without a core hole and with each, in VASP, from a semilocal warm-up, 4 runs (168 atoms): 148 to 358 s each on 16 vCPUs (AMD EPYC, Intel Xeon).", "PBEsol single point without a core hole, in VASP, from a semilocal warm-up (168 atoms): 168 s on 16 vCPUs (AMD EPYC)."]}